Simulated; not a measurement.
{"formula": "DyMoO4Cl", "space_group": "C2/m", "property": "dielectric response", "method": {"name": "r²SCAN perturbation theory, at 0 K", "program": "our DFT code", "known_error": "In our tests against measurements, in r²SCAN, electronic permittivities under 5, in transition metals' compounds, were typically 10% off (4 crystals), and static ones under 20 were 4% off (85, mostly measured at room temperature); in oxides with 4f in the core, three electronic ones were within 7% and four static ones under 30 were 1 to 22% off."}, "notes": ["The indices and the reflectance, at normal incidence, hold well below the gap and above the vibrations, and the polarisability is by Clausius and Mossotti's relation. A single permittivity is a mean over directions, and the single index and the reflectance follow from the mean electronic permittivity. The principal indices are listed lowest first, and the birefringence is their spread.", "Tensors have x along a and y in the plane of a and b, and a Born tensor is that of the atom at its site's listed position, with a row for each direction of the field. An element's sites are numbered in the structure's order.", "The listed frequencies are harmonic, at Γ and transverse, with each degenerate set given once. Stability away from Γ wasn't calculated.", "The remaining notes are on the crystal's structure and ground state.", "Dy is calculated as trivalent, with its 4f electrons held in the core, so their moment and levels are left out. Its PAW file is pslibrary's, regenerated with an added f projector that was set by agreement with VASP.", "The gap in r²SCAN is usually too narrow, but the 4f levels that are left out, above all Pr's and Tb's, can really lie inside a wide gap, and make the real one narrower still."], "values": {"static_permittivity": 9.01, "electronic_permittivity": 3.51, "ionic_permittivity": 5.5, "refractive_index": 1.87, "principal_refractive_indices": [1.811, 1.893, 1.915], "birefringence": 0.104, "reflectance_below_the_gap": 0.092, "electronic_polarisability_Å3_per_formula_unit": 13.1, "static_permittivity_tensor": [[9.92, 0, -0.13], [0, 8.2, 0], [-0.13, 0, 8.9]], "electronic_permittivity_tensor": [[3.65, 0, 0.03], [0, 3.28, 0], [0.03, 0, 3.6]], "born_charges_e": [{"site": "Dy", "mean": 4.55, "tensor": [[4.84, 0, 0.09], [0, 4.29, 0], [0.06, 0, 4.52]]}, {"site": "Mo", "mean": 4.35, "tensor": [[4.45, 0, 0.07], [0, 3.97, 0], [-0.11, 0, 4.62]]}, {"site": "O1", "mean": -1.81, "tensor": [[-0.7, 0, -0.23], [0, -0.66, 0], [-0.28, 0, -4.07]]}, {"site": "O2", "mean": -1.84, "tensor": [[-3.79, 0, -0.93], [0, -0.66, 0], [-0.66, 0, -1.08]]}, {"site": "O3", "mean": -2.02, "tensor": [[-1.58, 0.87, 0.6], [0.9, -3.09, -0.86], [0.65, -0.6, -1.39]]}, {"site": "Cl", "mean": -1.2, "tensor": [[-1.63, 0, -0.2], [0, -0.75, 0], [-0.31, 0, -1.21]]}], "infrared_active_frequencies_cm-1": [74, 129, 133, 148, 157, 180, 222, 228, 235, 268, 287, 327, 340, 402, 771, 826, 911, 962], "permittivity_that_each_adds": [0.29, 0.12, 0.44, 0.7, 1.46, 0.92, 0.31, 0.01, 0.16, 0.02, 0.07, 0.01, 0.04, 0.08, 0.35, 0.26, 0.24, 0.02], "other_optical_frequencies_cm-1": [55, 89, 91, 105, 111, 120, 165, 183, 184, 217, 224, 238, 295, 309, 336, 361, 400, 821, 841, 871, 970], "highest_polar_longitudinal_frequency_cm-1": 1003}, "structure": {"cell": {"a": 10.223, "b": 7.224, "c": 6.82, "beta": 107.25}, "sites": [["Dy", "4i", 0.2229, 0, 0.1105], ["Mo", "4i", 0.3625, 0, 0.7315], ["O", "4i", 0.2953, 0, 0.4654], ["O", "4i", 0.4584, 0, 0.2007], ["O", "8j", 0.1997, 0.3106, 0.1529], ["Cl", "4i", 0.0092, 0, 0.7636]], "relaxed_in": "r²SCAN", "starting_structure": "a calculated one from the Materials Project"}, "ground_state": {"method": "r²SCAN", "program": "our DFT code", "energy_above_hull_meV_per_atom": 0, "magnetic_order_without_4f_moments": "none"}, "notes_on_the_results": {"notes": ["Of the 5.50 that the ions add to the mean permittivity, 1.46 comes from the vibration at 157 cm⁻¹ (kinetic energy 52% Dy, 24% Mo and 20% O), 0.92 from that at 180 cm⁻¹ (45% Cl, 35% Dy and 13% O) and 0.70 from that at 148 cm⁻¹ (39% Dy, 36% O and 17% Mo). The lowest vibration that adds 0.1 or more is at 74 cm⁻¹ (68% Cl and 21% O), and adds 0.29. The polar vibrations' mean frequency, weighted by what each adds and taken over inverse squares, is 159 cm⁻¹.", "The lowest optical vibration's kinetic energy is 77% Cl and 13% Dy, and the highest one's 99% O.", "The structure's symmetry forbids piezoelectricity."]}, "run_times": {"this_property": ["Our DFT code, r²SCAN DFPT Γ-point phonons, permittivity and Born charges with their ground state (14 atoms, 48 k-points): 9.4 min on 16 vCPUs (Intel Xeon)."]}}